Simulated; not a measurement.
{"formula": "Sc3Mg2Al", "space_group": "P-3m1", "property": "electric field gradients and quadrupole couplings", "method": {"name": "r²SCAN", "program": "dft", "known_error": "In our tests on 74 crystals, 83 quadrupole couplings of various elements lay typically 10% from the measured ones, and within 25% four times in five, though small ones can be far off."}, "notes": ["The gradients are for atoms at rest. Vzz is the tensor's principal value of largest size. A coupling is the size of eQVzz/h, for the isotope's tabulated quadrupole moment Q (Stone, IAEA, INDC(NDS)-0833, 2021). A site's number counts its element's sites in the structure's order."], "caution": "Some of these results are doubtful; see the notes after them.", "values": {"sites": {"Sc1": {"Vzz_1e21_V_per_m2": -0.12, "asymmetry": 0.0, "isotope": "45Sc", "quadrupole_coupling_size_MHz": 0.614, "highest_NQR_line_MHz": 0.132}, "Sc2": {"Vzz_1e21_V_per_m2": 0.04}, "Mg": {"Vzz_1e21_V_per_m2": -0.02}, "Al": {"Vzz_1e21_V_per_m2": 0.19, "asymmetry": 0.0, "Vzz_axis": "along c (towards a neighbouring Sc)", "isotope": "27Al", "quadrupole_coupling_size_MHz": 0.674, "highest_NQR_line_MHz": 0.202}}}, "structure": {"cell": {"a": 4.96, "c": 6.09}, "sites": [["Sc", "1a", 0, 0, 0], ["Sc", "2d", "1/3", "2/3", 0.3422], ["Mg", "2d", "1/3", "2/3", 0.8419], ["Al", "1b", 0, 0, 0.5]], "relaxed_in": "r²SCAN", "starting_structure": "a guess, made by putting other elements into a known structure and scaling its cell"}, "ground_state": {"method": "r²SCAN", "program": "dft", "energy_above_hull_meV_per_atom": 12, "magnetic_order": "none"}, "notes_on_the_results": {"notes": ["By Löwdin's projections, Al's p orbital along the axis of Vzz holds 1.04 electrons, and the two across it 1.06 each on average. These counts move charge from anions to cations, so they compare only between sites with like neighbours, and to about 0.03 electron. In our tests an imbalance of under 0.2 electron followed the gradient poorly.", "At Sc1, Sc2 and Mg, a coarser mesh of k-points may change the gradient by up to a quarter, or by 0.04 × 10²¹ V/m² where it is small.", "At Sc2 the asymmetry comes out as 0.00, and 45Sc's coupling and highest NQR line as 0.212 and 0.045 MHz. Only Vzz is given as a value, and it shows only that the gradient is near zero, since in a metal so small a one may be mostly the k-mesh's noise.", "At Mg the asymmetry comes out as 0.00, and 25Mg's coupling and highest NQR line as 0.107 and 0.032 MHz. Only Vzz is given as a value, and it shows only that the gradient is near zero, since in a metal so small a one may be mostly the k-mesh's noise."]}, "run_times": {"this_property": ["r²SCAN single point with electric field gradients (6 atoms, 3,888 k-points): 9 s on 16 vCPUs (AMD EPYC).", "r²SCAN single point with electric field gradients (6 atoms, 1,764 k-points): 15 s on 4 vCPUs (AMD EPYC).", "r²SCAN single point (6 atoms, 800 k-points): 10 s on 4 vCPUs (AMD EPYC).", "Together these used 4.1 vCPU-minutes."]}}